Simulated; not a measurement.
{"formula": "CsPu2O8", "space_group": "P1", "property": "refractive index and optical absorption", "method": {"name": "r²SCAN by independent particles, moved to HSE06's gap, without excitons, local fields, phonons or spin–orbit coupling", "program": "dft", "known_error": "We have no test on magnets, and in our tests on 54 other crystals with direct gaps over 1.2 eV, it missed the refractive index measured below the gap by 3% on average."}, "notes": ["Spin–orbit coupling, which is left out, splits a partly filled f shell, and may change the gap and this spectrum markedly.", "The onsets share the error of HSE06's gap. We have no test on such magnets, and in our tests on four magnetic dioxides of actinides HSE06 missed the measured gap by 0.3 eV on average.", "Coordinates of k are in the reciprocal axes of the conventional cell.", "The remaining notes are on the crystal's structure and ground state.", "A partly filled 5f shell has several states in r²SCAN, and a calculation can end in one that is up to 0.1 eV per atom above the lowest, with another gap and another ranking of the magnetic orders. An order of the 5f electrons can distort a crystal far more here than it really does: in our tests it strained a cubic one by 3.5%.", "r²SCAN puts the filled 5f levels of plutonium too high and the empty ones too low, so the real gap may be much wider than r²SCAN's, as it was by 1.5 to 2 eV in our tests of three dioxides.", "The ground state's two gaps alone don't show whether spin–orbit coupling has inverted the bands.", "With spin–orbit coupling a gap in r²SCAN is usually too narrow, unless the bands are inverted, so it needn't be nearer the real one than the gap without.", "r²SCAN can choose the wrong magnetic order, or give one to a crystal that really has none."], "caution": "Some of these results are doubtful; see the notes after them.", "structure": {"cell": {"a": 4.652, "b": 6.955, "c": 6.97, "alpha": 91.4, "beta": 102.77, "gamma": 95.49}, "sites": [["Cs", "1a", 0, 0, 0], ["Pu", "1a", 0.5372, 0.4922, 0.6858], ["Pu", "1a", 0.5535, 0.5, 0.1871], ["O", "1a", 0.2739, 0.4263, 0.8464], ["O", "1a", 0.2795, 0.4481, 0.3534], ["O", "1a", 0.4611, 0.7378, 0.6957], ["O", "1a", 0.4993, 0.7508, 0.1835], ["O", "1a", 0.6082, 0.2493, 0.1859], ["O", "1a", 0.6114, 0.2463, 0.6789], ["O", "1a", 0.8123, 0.5588, 0.5361], ["O", "1a", 0.817, 0.5493, 0.01]], "relaxed_in": "r²SCAN", "starting_structure": "a calculated one from the Alexandria database"}, "values": {"refractive_index_at_long_wavelengths": 2.0, "electronic_permittivity": 4.01, "refractive_index_at_589_nm": 2.2, "refractive_index_at_589_nm_by_polarisation": {"at 38° from a": 1.81, "at 10° from b": 2.09, "at 22° from c": 2.64}, "birefringence_at_long_wavelengths": 0.604, "birefringence_at_589_nm": 0.826, "abbe_number": null, "onset_of_direct_absorption_at_1_per_μm_eV": 2.35, "onset_above_band_gap_eV": 0.0, "onset_of_direct_absorption_at_10_per_μm_eV": 2.36, "direct_absorption_at_589_nm_per_μm": 0, "efficiency_of_an_ideal_solar_cell_0.5_μm_thick_by_direct_absorption_percent": 14.6}, "ground_state": {"method": "r²SCAN", "program": "dft", "energy_above_hull_meV_per_atom": 190, "magnetic_order": "ferromagnetic"}, "notes_on_the_results": {"notes": ["Every transition is moved up by 1.52 eV, which makes the least direct gap 2.35 eV, as in HSE06. That is also its band gap.", "The transition across r²SCAN's least direct gap, at the zone-boundary point k = (0.5, 0, −0.5), is weak: its Kane energy 2|p|²/m is 0.04 eV, as a mean over polarisations. No transition at that point up to 3.0 eV higher has a mean Kane energy of 1 eV. But absorption is strong just above that gap, so the transition across the least direct gap doesn't describe the edge.", "Some polarisation reaches 1 per μm at 2.35 eV, and at 3.33 eV all of them do, a spread of 0.99 eV. The first polarisation lies along c and the last at 15° from b, 86° apart. In between, the strongest absorption falls back to 1.8 per μm, at 2.79 eV.", "Up to 9 eV, the mean ε₂, smoothed by 0.1 eV, has peaks of 1.6 at 3.3 eV, 3.4 at 4.2 eV and 4.8 at 7.7 eV.", "The mean index rises by 0.0378 from 656 to 486 nm, for an Abbe number of 32.0, which doesn't count, since the crystal absorbs at or near those wavelengths.", "Sunlight (AM1.5G) offers 8.2 mA/cm² above the band gap of 2.35 eV, of which a film 500 nm thick on a mirror, with no reflection at its front, absorbs 7.7. With only the radiative loss of a perfect absorber with that gap, a film's efficiency would be 14.6%. That is as uncertain as the absorption near the edge.", "The shift exceeds the gap that it corrects, so the strength of the absorption near the edge is uncertain. Where that absorption is strong, the index is uncertain too, even at long wavelengths. In a magnet one shift for all transitions is crude, and those within an ion's own shell, which colour many such crystals, are missing. With Pu, spin–orbit coupling could lower the edge by anything from almost nothing to about 1.2 eV, and no value from this spectrum is corrected for that. If p, d or f levels of Pu form a band edge, spin–orbit coupling mixes them, which can brighten a weak or forbidden transition, though not one that parity forbids, and can shrink the spread between polarisations. r²SCAN misplaces the f levels of Pu, so the transitions from or to them are unreliable.", "The remaining notes are on the crystal's structure and ground state.", "The crystal's relaxation moved far from the starting structure.", "The crystal's relaxation began in space group P-1 with 11 atoms in the primitive cell, and didn't keep that symmetry.", "The ground state's moments on plutonium are the spins alone, without the orbital moments that spin–orbit coupling brings. The real moments on plutonium, and their order, may be quite different, or they may vanish."]}, "run_times": {"this_property": ["HSE06 single point with band energies, 2 runs (11 atoms, 40 k-points, bands at 6 k-points, spin-polarised): 7.8 to 11 min each on 16 vCPUs (Intel Xeon).", "PBEsol+U single point, 2 runs (11 atoms, 18 k-points, spin-polarised): 27 s to 3.1 min each on 4 vCPUs (Intel Xeon).", "PBEsol+U search for the lowest filling of the orbitals (11 atoms, 18 k-points, spin-polarised, light settings): 32 s on 4 vCPUs (Intel Xeon).", "r²SCAN single point with independent-particle optics, 2 runs (11 atoms, 192 k-points, spin-polarised): 3.1 min (1 k-point for the optics, 40 empty bands) and 18 min (67 empty bands, k·p interpolation between the k-points) on 16 vCPUs (Intel Xeon).", "Together these used 11 vCPU-hours."]}}